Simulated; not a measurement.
{"series": "A metal's adatom takes a ligand from the terrace and desorbs (the element that it takes: F; the atoms of that element that it already has: 2; its other ligands, which are O atoms: 0; the atoms of that element on the cell's terrace: 1)", "what_changes": "the metal and its face", "about": "These values are gathered from the members' own records, and the series may have further members that aren't given here. A pair of members is compared in the methods that have both. The methods disagree on it if two put it in opposite orders, each by more than any stated margin, and it's otherwise too close to tell if one is within that margin. Signs are counted likewise. A percentage is null where the mean size is within the margin. Agreement between methods doesn't show that they're right.", "quantities": [{"quantity": "the barrier to the ligand's uptake, from the lowest earlier minimum, in eV"}, {"quantity": "the reaction energy of the ligand's uptake, to the lowest adsorbed product found, in eV", "methods_and_checks": [{"for": ["Al on Al(111)", "Al on NiAl(110)", "Al on RuAl(110)", "Au on Au(111)", "Ir on Ir(111)", "Mo on Mo(110)", "Nb on Nb(110)", "Pt on Pt(111)", "Re on Re(0001)", "Ru on Ru(0001)", "Ru on RuAl(110)", "Ta on Ta(110)", "W on W(110)"], "about": "Plane-wave PAW DFT on slabs in the DFT code, with no zero-point terms. A learned potential proposed the structures, r²SCAN+rVV10 converged them, and any other method is a single point on those. This sort of step hasn't been checked against measurements. In a related check of 14 measured bonds of H, O, Cl and I atoms to metals, r²SCAN+rVV10 overbound by a mean 12% (28% in the four with a halogen), where RPBE erred by 5%. RPBE has no dispersion term, so can put a state that dispersion binds, as it does a large adsorbed molecule, far too high. The methods' agreement is therefore also counted without it."}, {"for": ["Rh on Rh(111)", "Ru on Ru(10-10)", "Ti on Ti(0001)"], "about": "Plane-wave PAW DFT on slabs in the DFT code, with no zero-point terms. A learned potential proposed the structures, r²SCAN+rVV10 converged them, and any other method is a single point on those. This sort of step hasn't been checked against measurements. In a related check of 14 measured bonds of H, O, Cl and I atoms to metals, r²SCAN+rVV10 overbound by a mean 12% (28% in the four with a halogen), where RPBE erred by 5%. The methods' agreement is therefore also counted without them."}], "agreement": {"margin": 0.03, "rev-vdW-DF2 against r²SCAN+rVV10": {"on_each_pair's_order": {"agree": 110, "disagree": 3, "too_close_to_tell": 7}, "mean_difference": -0.0481, "mean_absolute_difference_as_percent_of_the_mean_size": 22.5}, "RPBE against r²SCAN+rVV10": {"on_each_pair's_order": {"agree": 103, "disagree": 8, "too_close_to_tell": 9}, "mean_difference": -0.133, "mean_absolute_difference_as_percent_of_the_mean_size": 50.2}}}, {"quantity": "the desorption energy of the lowest adsorbed product found, in eV", "methods_and_checks": [{"for": ["Al on Al(111)", "Al on NiAl(110)", "Al on RuAl(110)", "Au on Au(111)", "Ir on Ir(111)", "Mo on Mo(110)", "Nb on Nb(110)", "Pt on Pt(111)", "Re on Re(0001)", "Ru on Ru(0001)", "Ru on RuAl(110)", "Ta on Ta(110)", "W on W(110)"], "about": "Plane-wave PAW DFT on slabs in the DFT code, with no zero-point terms. A learned potential proposed the structures, r²SCAN+rVV10 converged them, and any other method is a single point on those. This sort of step hasn't been checked against measurements. In a related check of 14 measured bonds of H, O, Cl and I atoms to metals, r²SCAN+rVV10 overbound by a mean 12% (28% in the four with a halogen), where RPBE erred by 5%. RPBE has no dispersion term, so can put a state that dispersion binds, as it does a large adsorbed molecule, far too high. The methods' agreement is therefore also counted without it."}, {"for": ["Rh on Rh(111)", "Ru on Ru(10-10)", "Ti on Ti(0001)"], "about": "Plane-wave PAW DFT on slabs in the DFT code, with no zero-point terms. A learned potential proposed the structures, r²SCAN+rVV10 converged them, and any other method is a single point on those. This sort of step hasn't been checked against measurements. In a related check of 14 measured bonds of H, O, Cl and I atoms to metals, r²SCAN+rVV10 overbound by a mean 12% (28% in the four with a halogen), where RPBE erred by 5%. The methods' agreement is therefore also counted without them."}], "agreement": {"margin": 0.03, "all methods but RPBE": {"on_each_pair's_order": {"agree": 111, "disagree": 5, "too_close_to_tell": 4}}, "all methods": {"on_each_pair's_order": {"agree": 111, "disagree": 7, "too_close_to_tell": 2}}, "rev-vdW-DF2 against r²SCAN+rVV10": {"on_each_pair's_order": {"agree": 111, "disagree": 5, "too_close_to_tell": 4}, "mean_difference": -0.198, "mean_absolute_difference_as_percent_of_the_mean_size": 6.2}, "RPBE against r²SCAN+rVV10": {"on_each_pair's_order": {"agree": 114, "disagree": 2, "too_close_to_tell": 4}, "mean_difference": -1.32, "mean_absolute_difference_as_percent_of_the_mean_size": 34.1}}}, {"quantity": "the reaction energy, to the product in the gas, in eV", "methods_and_checks": [{"for": ["Al on Al(111)", "Al on NiAl(110)", "Al on RuAl(110)", "Au on Au(111)", "Ir on Ir(111)", "Mo on Mo(110)", "Nb on Nb(110)", "Pt on Pt(111)", "Re on Re(0001)", "Ru on Ru(0001)", "Ru on RuAl(110)", "Ta on Ta(110)", "W on W(110)"], "about": "Plane-wave PAW DFT on slabs in the DFT code, with no zero-point terms. A learned potential proposed the structures, r²SCAN+rVV10 converged them, and any other method is a single point on those. This sort of step hasn't been checked against measurements. In a related check of 14 measured bonds of H, O, Cl and I atoms to metals, r²SCAN+rVV10 overbound by a mean 12% (28% in the four with a halogen), where RPBE erred by 5%. RPBE has no dispersion term, so can put a state that dispersion binds, as it does a large adsorbed molecule, far too high. The methods' agreement is therefore also counted without it."}, {"for": ["Rh on Rh(111)", "Ru on Ru(10-10)", "Ti on Ti(0001)"], "about": "Plane-wave PAW DFT on slabs in the DFT code, with no zero-point terms. A learned potential proposed the structures, r²SCAN+rVV10 converged them, and any other method is a single point on those. This sort of step hasn't been checked against measurements. In a related check of 14 measured bonds of H, O, Cl and I atoms to metals, r²SCAN+rVV10 overbound by a mean 12% (28% in the four with a halogen), where RPBE erred by 5%. The methods' agreement is therefore also counted without them."}], "agreement": {"margin": 0.03, "all methods but RPBE": {"on_each_pair's_order": {"agree": 109, "disagree": 5, "too_close_to_tell": 6}}, "all methods": {"on_each_pair's_order": {"agree": 108, "disagree": 8, "too_close_to_tell": 4}}, "rev-vdW-DF2 against r²SCAN+rVV10": {"on_each_pair's_order": {"agree": 109, "disagree": 5, "too_close_to_tell": 6}, "mean_difference": -0.243, "mean_absolute_difference_as_percent_of_the_mean_size": 7.0}, "RPBE against r²SCAN+rVV10": {"on_each_pair's_order": {"agree": 111, "disagree": 4, "too_close_to_tell": 5}, "mean_difference": -1.46, "mean_absolute_difference_as_percent_of_the_mean_size": 36.6}}}]}